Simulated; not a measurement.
{"formula": "RhPtGaAl", "space_group": "P4mm", "property": "orbital make-up of the electronic states", "method": {"name": "r²SCAN, with Löwdin's projections of the states", "program": "our DFT code", "known_error": "In our tests on 61 crystals, our DFT code and VASP agreed within 0.05 eV on a centre and 1 point on a share nine times in ten, but another choice of orbitals often changes a share by 10 to 60% of itself, and typically moves a centre by 0.1 eV, or by 0.3 for an early metal's d and 0.7 for a metal's p."}, "notes": ["Our DFT code projects the states on free atoms' orbitals, made orthogonal by Löwdin's method, and our own script averages over energy, so counts and shares are approximate.", "A shell's centre is the mean energy of the middle 80% of its filled states, over all its element's atoms, and its marks are the means around their 10% and 90% points. Its count includes its share of the bonds, so a formally empty shell has one too.", "Energies are from the Fermi level, and states are counted down to −12 eV, or −17 for Ga 4s, Ga 4p and Al 3p. A shell may have gaps between its marks, so its centre is a mean and needn't be a level. Weight in a distant band can pull a mark far out, and the centre too.", "Densities of states are of both spins, and are converged to about 5%, except beside narrow peaks and in dips. Those at the Fermi level are averaged over about 0.1 eV, so beside a steep edge they take in its tail.", "The rest of the states lies in shells that aren't named, such as most elements' outer s, or in no orbital, as between the atoms. Most metals' empty p shells aren't projected on, so their neighbours' counts and shares take in part of that weight.", "These states are calculated without spin–orbit coupling, which would split Pt 5d."], "structure": {"cell": {"a": 3.12, "c": 5.749}, "sites": [["Rh", "1a", 0, 0, 0], ["Pt", "1a", 0, 0, 0.4978], ["Ga", "1b", 0.5, 0.5, 0.7589], ["Al", "1b", 0.5, 0.5, 0.2455]], "relaxed_in": "r²SCAN", "starting_structure": "a calculated one from the Alexandria database"}, "values": {"filled_shells": {"Rh 4d": {"electrons_per_atom": 8.5, "centre_eV": -3.26, "lower_mark_eV": -5.8, "upper_mark_eV": -1.5}, "Pt 5d": {"electrons_per_atom": 9.0, "centre_eV": -4.37, "lower_mark_eV": -6.7, "upper_mark_eV": -2.1}, "Ga 4s": {"electrons_per_atom": 1.0, "centre_eV": -8.48, "lower_mark_eV": -10.9, "upper_mark_eV": -4.3}, "Ga 4p": {"electrons_per_atom": 2.1, "centre_eV": -5.13, "lower_mark_eV": -9.1, "upper_mark_eV": -1.5}, "Al 3p": {"electrons_per_atom": 2.1, "centre_eV": -5.14, "lower_mark_eV": -9.0, "upper_mark_eV": -1.5}}, "states_at_the_fermi_level_per_eV_per_atom": 0.38, "mean_states_per_eV_per_atom_in_ranges_from_the_fermi_level": {"−1.5 to 0 eV": 0.29, "−0.3 to 0 eV": 0.37, "0 to 0.3 eV": 0.39, "0 to 1.5 eV": 0.37}, "shares_at_the_fermi_level_percent": {"Rh 4d": 43, "Ga 4p": 15, "Pt 5d": 14, "Al 3p": 13, "Ga 4s": 4, "the rest": 10}, "states_at_the_fermi_level_per_eV_per_atom_of_its_element": {"Rh 4d": 0.65, "Pt 5d": 0.22, "Ga 4s": 0.057, "Ga 4p": 0.23, "Al 3p": 0.2}}, "ground_state": {"method": "r²SCAN", "program": "our DFT code", "energy_above_hull_meV_per_atom": 104, "magnetic_order": "none"}, "notes_on_the_results": {"notes": ["Within 1.5 eV of the Fermi level the density of states, per eV and atom and averaged over about 0.1 eV, is highest (0.52) at +0.55 eV. It stays above half of that from −0.78 to +1.43 eV. Within 1.5 eV of the Fermi level it is lowest (0.24) at −1.40 eV."]}, "run_times": {"this_property": ["Our DFT code, r²SCAN single point with density of states (4 atoms, 726 k-points, 5,292-point k-mesh for the density of states): 34 s on 4 vCPUs (Intel Xeon)."]}}